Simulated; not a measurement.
{"formula": "V4O7", "space_group": "P-1", "property": "relaxed structure and ground state", "method": {"name": "r²SCAN0", "program": "dft", "in_general": "The crystal is relaxed with density functional theory in a plane-wave PAW code, using r²SCAN0, a hybrid of r²SCAN with a quarter of exact exchange, with spin. DFT starts from a learned potential's guess (PET-MAD or PET-OMat) where that lies near the starting structure, and from the starting structure too where the guess goes far. A few collinear magnetic orders are tried wherever a moment survives, and the relaxation keeps the starting symmetry unless such an order lowers it. All this is at 0 K, for perfectly ordered crystals, without zero-point energy, spin–orbit coupling, a Hubbard U or long-range dispersion forces. Here r²SCAN relaxes each crystal first and searches its magnetic orders. r²SCAN0 then relaxes it again on a coarser k-mesh, and its energy is corrected to the usual mesh by the change that r²SCAN shows between the two. In HSE06, where we tested it, that leaves an error of about 2 meV per atom in an insulator, and up to 20 in a metal. Where both functionals give a crystal no moments and a gap of over 0.15 eV, and r²SCAN shows that the coarser mesh displaces its structure, that is corrected in the same way."}, "values": {"volume_Å3_per_atom": 9.98, "density_g_per_cm3": 4.78, "formation_energy_eV_per_atom": -2.971, "band_gap_eV": 3.25, "least_direct_gap_eV": 3.37, "magnetic_order": "antiferromagnetic", "net_spin_moment_μB_per_formula_unit": 0.0, "largest_atomic_spin_moment_μB": 1.49}, "structure": {"cell": {"a": 5.516, "b": 6.806, "c": 6.93, "alpha": 63.34, "beta": 71.59, "gamma": 76.81}, "sites": [["V", "2i", 0.1944, 0.0957, 0.2561], ["V", "2i", 0.1853, 0.1042, 0.7534], ["V", "2i", 0.2725, 0.6331, 0.5927], ["V", "2i", 0.28, 0.6268, 0.0868], ["O", "2i", 0.0298, 0.1696, 0.0146], ["O", "2i", 0.0873, 0.4041, 0.2499], ["O", "2i", 0.1648, 0.7709, 0.3019], ["O", "2i", 0.1973, 0.9466, 0.5747], ["O", "2i", 0.3593, 0.3256, 0.5937], ["O", "2i", 0.4053, 0.5233, 0.851], ["O", "2i", 0.4476, 0.8907, 0.874]], "relaxed_in": "r²SCAN0", "starting_structure": "a measured one from the Crystallography Open Database", "before_relaxation": {"space_group": "P-1", "cell": {"a": 5.514, "b": 6.797, "c": 7.004, "alpha": 63.97, "beta": 70.7, "gamma": 75.46}, "sites": [["V", "2i", 0.1816, 0.0997, 0.2593], ["V", "2i", 0.1856, 0.104, 0.7573], ["V", "2i", 0.2655, 0.6385, 0.5852], ["V", "2i", 0.296, 0.6242, 0.0789], ["O", "2i", 0.0247, 0.1714, 0.0194], ["O", "2i", 0.092, 0.4056, 0.254], ["O", "2i", 0.1695, 0.7746, 0.2974], ["O", "2i", 0.2045, 0.95, 0.5675], ["O", "2i", 0.3571, 0.328, 0.5918], ["O", "2i", 0.3945, 0.5276, 0.8405], ["O", "2i", 0.4582, 0.8896, 0.8714]]}}, "measured": ["Measured at an unlisted temperature: a = 5.514 Å, b = 6.797 Å, c = 7.004 Å, α = 63.97°, β = 70.70° and γ = 75.46° (Marezio et al., Journal of Solid State Chemistry 6, 419, 1973; COD 1528718). The relaxed volume is 0.6% smaller. In the measured cell, the relaxed fractional coordinates put every atom within 0.10 Å of its measured place."], "notes_on_the_results": {"notes": ["Relaxed V₄O₇: space group P-1, 22 atoms in the primitive cell, 9.98 Å³ per atom, 4.78 g/cm³", "Neighbours: V1 and V3 have 6 O at 1.90 to 2.13 Å [VO₆ octahedron, uneven bonds, angles 76 to 107°]. V2 and V4 have 6 O at 1.71 to 2.14 Å [VO₆ octahedron, uneven bonds, angles 76 to 109°]. O1, O3 and O4 have 4 V at 1.94 to 2.14 Å. O2, O6 and O7 have 3 V at 1.77 to 2.03 Å. O5 has 3 V (1 at 1.71 and 2 at 2.04 Å). The shortest V–V distance is 2.78 Å.", "Formation energy: −2.971 eV per atom, from bcc V (space group Im-3m, ferromagnetic in the lowest state that our search found in r²SCAN0, unlike the real metal) and O₂ molecules.", "Magnetism: antiferromagnetic, with no net moment. Spins are opposed in all of the V1–V2 pairs at 2.78 Å and in none of the V4–V4 pairs at 2.90 Å. The moments within atomic spheres, whose radii are about 0.4 of each atom's shortest bond and so grow with it, are V1 ±1.49, V2 ±0.77, V3 ±1.49, V4 ±0.83, O2 ±0.05, O5 ±0.07, O7 ±0.04 μB. r²SCAN searched the magnetic orders from 44 collinear starts. r²SCAN0 ran two states with opposed spins, and the lowest was then relaxed in it, as were parallel spins. In r²SCAN0 it lies 1.8 meV per V below them. In r²SCAN itself, the best order with opposed spins lies 28 meV per V above parallel spins.", "The d or f electrons can settle in several states. Started from orbitals that a U had ordered, they end 40 meV per atom lower than from the usual start, before r²SCAN0 moves any atom, and that state is given. The U itself isn't in the result.", "r²SCAN0 began from the starting structure, and ran on a coarser k-mesh. r²SCAN makes this crystal a metal, unlike r²SCAN0, so it can't correct the energy for that mesh, which may leave it off by a few meV per atom.", "r²SCAN had relaxed the crystal to 10.01 Å³ per atom.", "The first relaxation, in r²SCAN, ended with no gap, so r²SCAN0 was also started from the starting structure. That start ended 33 meV per atom lower. The second one's result is given.", "Band gap (r²SCAN0): 3.25 eV, indirect. The least direct gap is 3.37 eV. That is in the zone of the magnetic cell, which is twice as large as the crystal's primitive cell and folds its bands. On this structure r²SCAN's gap is 0.08 eV, and its least direct gap is 0.16 eV."]}, "run_times": {"this_calculation": ["The learned potential PET-OMat, first guess at the structure, which DFT may not use (22 atoms): 8 s on 4 vCPUs (Intel Xeon).", "r²SCAN single point, 113 runs: from 5 s (22 atoms, 96 k-points, light settings) to 4.4 min (44 atoms, 224 k-points, spin-polarised) on 16 vCPUs, summing to 1.7 h.", "r²SCAN single point (22 atoms, 24 k-points, spin-polarised): 24 s on 4 vCPUs (AMD EPYC).", "r²SCAN relaxation, 7 runs (spin-polarised): from 7.0 min (22 atoms, 175 k-points, 10 steps) to 29 min (44 atoms, 105 k-points, 13 steps) on 16 vCPUs, summing to 1.8 h.", "r²SCAN+U single point, 122 runs: from 6 s (22 atoms, 36 k-points, spin-polarised, light settings) to 7.7 min (44 atoms, 32 k-points, spin-polarised, light settings) on 16 vCPUs, summing to 2.0 h.", "r²SCAN+U single point (22 atoms, 36 k-points, light settings): 49 s on 4 vCPUs (Intel Xeon).", "r²SCAN+U search for the lowest filling of the orbitals, 4 runs (spin-polarised, light settings): from 15 s to 4.2 min (both of those: 22 atoms, 12 k-points) on 4 vCPUs, summing to 7.4 min.", "r²SCAN0 single point, 4 runs (22 atoms, spin-polarised): from 3.9 min (24 k-points) to 30 min (32 k-points) on 16 vCPUs, summing to 51 min.", "r²SCAN0 single point, 7 runs (44 atoms, spin-polarised): from 9.8 min (24 k-points) to 39 min (16 k-points) on 32 vCPUs, summing to 2.0 h.", "PBEsol+U single point, 13 runs (spin-polarised): from 11 s (22 atoms, 12 k-points) to 77 s (44 atoms, 6 k-points) on 4 vCPUs, summing to 6.6 min.", "PBEsol+U search for the lowest filling of the orbitals, 5 runs (spin-polarised, light settings): from 57 s (22 atoms, 12 k-points) to 16 min (44 atoms, 6 k-points) on 4 vCPUs (AMD EPYC), summing to 27 min.", "r²SCAN0 relaxation, 3 runs (44 atoms, spin-polarised): from 55 min (16 k-points, 9 steps) to 77 min (16 k-points, 7 steps) on 32 vCPUs, summing to 3.3 h.", "r²SCAN0 relaxation, 2 runs (22 atoms, spin-polarised): 26 min (24 k-points, 11 steps) and 42 min (32 k-points, 9 steps) on 16 vCPUs (AMD EPYC).", "r²SCAN single point with band energies, 2 runs (44 atoms, 216 k-points, spin-polarised): 5.2 min (bands at 74 k-points) and 14 min (bands at 320 k-points) on 16 vCPUs.", "r²SCAN0 single point with band energies (44 atoms, 24 k-points, bands at 1 k-point, spin-polarised): 11 min on 32 vCPUs (AMD EPYC).", "Together these used 301 vCPU-hours."]}}